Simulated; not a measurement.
{"formula": "In2O3", "space_group": "Ia-3", "property": "point defect", "of": {"defect": "Ni on In's site", "site": ["In", "8a", 0, 0, 0]}, "method": {"name": "r²SCAN supercell at one k-point, searched from several starting structures in PBEsol, corrected for its size, and set against HSE06's band edges", "program": "VASP 6.6.1, with our DFT code for the band edges and the permittivity, and pydefect 0.10.1 for the correction", "known_error": "Twenty-nine levels of Ti to Cu, nearly all in tetrahedral semiconductors, were 0.2 eV from measured ones on average, but both in gaps of over 3.5 eV were 0.8 too high; formation energies were 0.5 eV off for Schottky and Frenkel pairs, nearly all in halides, and a like calculation of neutral oxygen vacancies was 0.8 eV off. This method failed a later check on 3d metals on a host atom's site, though it would have passed without the cases in Ge. It missed 8 of 35 measured levels, and we allowed at most a fifth. With each missed one put at a band edge, it was off by 19% of the gap on average, and a guess of mid-gap by 23%. That leaves out 10 more, which it hadn't been run for. Of the 19 in hosts other than Ge it missed 1, and was off by 10%, against that guess's 24%."}, "notes": ["Only the nearest neighbours are listed, so longer bonds may be left out. An element's sites are numbered in the order in which the structure lists them.", "The remaining notes are on the crystal's structure and ground state.", "The gap of an oxide of Zn, Cd, In or tetravalent Sn in r²SCAN is often half the real one."], "caution": "Some of these results are doubtful; see the notes after them.", "values": {"stable_charges": null, "transition_levels": null, "formation_energy_with_fermi_level_at_valence_band_top_eV": null, "formation_energy_with_fermi_level_in_mid_gap_eV": null}, "structure": {"cell": {"a": 10.158}, "sites": [["In", "8a", 0, 0, 0], ["In", "24d", 0.2839, 0, 0.25], ["O", "48e", 0.0954, 0.1402, 0.6321]], "relaxed_in": "r²SCAN", "starting_structure": "a measured one from the Crystallography Open Database"}, "ground_state": {"method": "r²SCAN", "program": "our DFT code", "energy_above_hull_meV_per_atom": 0, "magnetic_order": "none"}, "notes_on_the_results": {"notes": ["Charges from +1 to −3 were calculated, in a supercell of 80 atoms whose images lie 10.2 Å apart. There, at one mean-value k-point, away from Γ, VASP relaxed 76 defect structures with PBEsol, and then, with r²SCAN, the best at each charge that the defect held. A relaxation stops, often at its first step in the second functional, once it is predicted to gain under 4 meV more in the first or 8 meV in the second, and that gain is counted. One that runs out of steps may have up to 50 meV left. The size correction (after Kumagai and Oba) uses a static permittivity of 10.5. Each of two sites of In had its own search through the charges. The numbers here are for the site In1, on which the defect costs least in PBEsol at a charge of −1.", "The band edges are HSE06's, by our DFT code, 2.6 eV apart. Aligned by the mean electrostatic potential, HSE06's valence-band top lies 0.72 eV below r²SCAN's, and its conduction-band bottom 0.21 eV above r²SCAN's, whose gap is 1.66 eV with the supercell's settings. Unless it is said below, a deep level stays put while those edges move, so its depth changes by that edge's shift.", "The defect's levels aren't settled, since at a charge of −3 a run didn't finish or didn't settle.", "The study goes on without counting those runs of the defect, so none of the numbers below is settled. That leaves no calculated state at a charge of −3, though one there may be stable. It may lie far lower, so any formation energy below may be far too high, and any charge beyond those that were calculated is a guess. As the Fermi level rises through the gap, the defect's charge goes from +1 to 0, then −1. (+1/0) lies 1.63 eV above the valence-band top and 0.97 eV below the conduction-band bottom. (0/−1) lies 2.00 eV above the valence-band top and 0.59 eV below the conduction-band bottom.", "At a charge of −1, with two unpaired electrons and 86% of the atoms' spin on one Ni, it has 6 O at 2.11 Å, where In had 6 O at 2.18 Å. At a charge of 0, with one unpaired electron and 77% of the atoms' spin on one Ni, it has 6 O at 1.94 to 2.12 Å, where In had 6 O at 2.18 Å. At a charge of +1, it has 6 O at 1.94 Å, where In had 6 O at 2.18 Å.", "Formation energy, not settled: 0.80 eV with the Fermi level in mid-gap (−0.50 eV at the valence-band top and 0.54 eV at the conduction-band bottom), under the conditions of growth that favour the defect most, with chemical potentials, counted from the elements at 0 K, of −1.23 eV for Ni and −2.98 eV for In, in equilibrium with O₂ gas at 1000 K and 1 bar and solid NiO from the Materials Project. Where the energy is below zero, the defect would form until it had moved the Fermi level.", "At a charge of 0 the defect can capture a hole from the valence-band top, which frees 1.63 eV. Its luminescence isn't settled, since its levels aren't, so these numbers are only for information. The atoms then move, by 1.7 amu^½ Å in mass-weighted distance, and give 0.71 eV to phonons, so the emission peaks at 0.92 eV. Of that relaxation, 0.25 eV is the correction for the cell's size, mostly for the ions' polarisation beyond it. The motion and its forces are only those within the cell. By the forces that set off that motion, the phonons' mean energy is 51 meV, and so the Huang–Rhys factor is 14. That makes the band 0.45 eV wide at half its height in the cold, and 0.51 eV at 300 K. The two states' parabolas cross 0.30 eV up, which is the classical barrier to capture without light. Any error in HSE06's gap passes into these energies.", "At a charge of −3 at least one starting structure didn't settle, or rearranged the whole cell, and is left out. Where Ni has a partly filled d or f shell, its levels are less sure, since r²SCAN misplaces such a shell.", "The levels on the other site are only for information, and are from r²SCAN's energies, counted from HSE06's valence-band top. On In2 it costs 0.46 eV more in mid-gap, and has (+3/+1) at 0.37 eV; (+1/0) at 1.30 eV; (0/−1) at 2.06 eV.", "No functional gave this defect settled charges or levels, so there are none to compare.", "Across a series of dopants on In's site in this crystal, r²SCAN and HSE06 mostly agree on the trend of the levels that both give as values. Among 13 dopants, 40 pairs of those levels have the same charges and lie at least 5% of the gap apart in some functional, and both put 38 of these pairs in the same order. That leaves out any level that one of them doesn't settle, on which they may agree less. On whether a dopant can turn positive, negative, both or neither anywhere in the gap, they agree for 12 of the 14 whose stable charges both give. DD-RSH-CAM has too few of those levels to be compared."]}, "run_times": {"this_property": ["Our DFT code, r²SCAN single point (40 atoms, 3×3×3 k-mesh): 7 s on 4 vCPUs (AMD EPYC).", "Our DFT code, HSE06 single point with band energies (40 atoms, 3×3×3 k-mesh, bands at 4 k-points): 1.7 min on 32 vCPUs (AMD EPYC).", "Our DFT code, r²SCAN single point with band energies (40 atoms, 32 k-points, bands at 4 k-points): 18 s on 4 vCPUs (AMD EPYC).", "Our DFT code, r²SCAN DFPT Γ-point phonons, permittivity and Born charges with their ground state (40 atoms, 3×3×3 k-mesh, further k-points of its own for the field's response): 2.6 min on 16 vCPUs (AMD EPYC).", "pydefect, finite-size charge corrections, 81 runs: 2 to 4 s each on 4 vCPUs, summing to 3.0 min.", "Its runs, timed or not, include those on the perfect crystal, and any on an element, but not those behind its hull of competing phases."]}}